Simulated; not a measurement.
{"formula": "LaCuO2", "space_group": "R-3m", "property": "vacancy", "of": {"defect": "O vacancy", "charge": 0}, "method": {"name": "r²SCAN supercell, relaxed in a fixed cell", "program": "dft", "known_error": "In 25 pure metals the vacancy's energy was 0.3 eV from the measured one on average and up to 1.1 eV off, and O's in twelve oxides 0.8 eV and up to 1.9; no alloy or metallic compound was checked, and of magnetic compounds only two oxides, whose O vacancies were 0.3 and 0.9 eV too high."}, "notes": ["It is in a supercell of 64 atoms that repeats every 10.5 Å.", "In the compound the chemical potential of O is at most its element's, and wherever it is lower, the vacancy costs less by as much.", "Only the neutral defect was calculated, though in a crystal with a gap a charged one may cost less.", "The remaining notes are on the crystal's structure and ground state.", "r²SCAN binds monovalent Cu in oxides too weakly against divalent Cu and the metal, by about 0.1 eV for each Cu atom in our test against measurement. So it makes Cu₂O unstable against CuO and Cu, though the real one is stable.", "r²SCAN puts Cu's and Ag's filled d levels too high, so such a compound's gap is typically 0.8 to 1.5 eV too narrow, and can close."], "structure": {"cell": {"a": 3.853, "c": 16.889}, "sites": [["La", "3a", 0, 0, 0], ["Cu", "3b", 0, 0, 0.5], ["O", "6c", 0, 0, 0.3937]], "relaxed_in": "r²SCAN", "starting_structure": "a measured one from the Crystallography Open Database"}, "values": {"formation_energy_with_its_atom_put_in_its_element_eV": 5.39, "the_same_with_no_atom_moved_eV": 5.75, "element_as": "O₂ molecules", "change_of_net_moment_muB": 0.0}, "ground_state": {"method": "r²SCAN", "program": "dft", "energy_above_hull_meV_per_atom": 19, "magnetic_order": "none"}, "notes_on_the_results": {"notes": ["Relaxing moves the nearest atom, Cu, by 0.27 Å inwards.", "The crystal's gap in r²SCAN is 2.74 eV, and the vacancy leaves 2.0 electrons in it, about 1.0 eV above the valence band. Further filled levels lie up to about 0.2 eV above the valence band.", "A learned potential (PET-OMat) gave DFT its first guess, and found no other low minimum by pushing the atoms around this vacancy."]}, "run_times": {"this_property": ["The learned potential PET-OMat, relaxations of a supercell with a vacancy (63 atoms, 1 defect position): 37 s on 16 vCPUs (AMD EPYC).", "r²SCAN relaxation in a fixed cell, 2 runs (2×2×2 k-mesh): 29 s (64 atoms, 5 steps) and 34 s (63 atoms, 6 steps) on 16 vCPUs (AMD EPYC).", "r²SCAN single point, 3 runs (63 atoms): from 27 s (2×2×2 k-mesh, spin-polarised) to 35 s (3×3×3 k-mesh) on 16 vCPUs (AMD EPYC), summing to 92 s.", "r²SCAN single point, 3 runs: from 4 s (4 atoms, 128 k-points) to 44 s (63 atoms, 2×2×2 k-mesh) on 4 vCPUs (AMD EPYC), summing to 53 s.", "Together these used 55 vCPU-minutes.", "Its runs, timed or not, include those on the perfect crystal, but not any shared ones behind its element's energy."]}}